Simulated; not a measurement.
{"formula": "CdS", "space_group": "R3m", "property": "surface energy and band edges", "of": {"face": "(0 1 -1 2)", "terminations": ["half a plane of Cd, with S at 0.58 Å beneath it as cut", "half a plane of Cd, with S at 0.97 Å and S at 1.36 Å beneath it as cut"]}, "method": {"name": "r²SCAN+rVV10 on a slab, with HSE06 for the band edges that are marked so", "program": "dft", "known_error": "In our tests on ten faces, ionisation energies were on average 0.4 eV off in HSE06 and 0.8 in r²SCAN, and up to 1.1 and 1.7 too low (MgO), and seven faces' affinities 0.3 and 0.4 eV off on average, and up to 0.9 and 1.2; the surface energy is untested."}, "notes": ["The band edges are the crystal's own, and leave out the face's states in the gap, which either side may hold.", "The cut leaves half of one plane on each side, and a face that ends in a whole plane can have very different values.", "The cut breaks 9.3 Cd–S (2.53 to 2.54 Å) bonds per nm², for the two new faces together.", "The slab's two sides differ, so its energy and stress are their means, and any pair of numbers is in the order of the terminations.", "The slab is bare and stoichiometric. A learned potential (PET-OMat) chose its cut and starting positions, from which r²SCAN+rVV10 relaxed it, with its middle held. A reconstruction may have been missed.", "The remaining notes are on the crystal's structure and ground state.", "The gap in r²SCAN+rVV10 is typically 20 to 30% too narrow, by our tests."], "caution": "Some of these results are doubtful; see the notes after them.", "structure": {"cell": {"a": 4.141, "c": 30.343}, "sites": [["Cd", "3a", 0, 0, 0], ["Cd", "3a", 0, 0, 0.2221], ["Cd", "3a", 0, 0, 0.4444], ["S", "3a", 0, 0, 0.0836], ["S", "3a", 0, 0, 0.3057], ["S", "3a", 0, 0, 0.528]], "relaxed_in": "r²SCAN+rVV10", "starting_structure": "a calculated one from the Alexandria database", "slab": {"atoms": 72, "thickness_A": 20.9, "surface_cell": {"a": 8.28, "b": 10.39, "gamma": 90.0}}}, "values": {"mean_surface_energy_J_per_m2": 0.75, "ionisation_energy_eV": [6.53, 6.4], "electron_affinity_eV": [4.95, 4.83], "ionisation_energy_hse06_eV": [6.91, 6.76], "electron_affinity_hse06_eV": [4.71, 4.57], "filled_surface_states_above_valence_top_eV": 1.04, "mean_tensile_surface_stress_averaged_over_directions_N_per_m": 0.0, "outer_atoms_move_out_from_slab_middle_A": [{"Cd": -1.04}, {"Cd": -1.05}]}, "measured": ["Measured on CdS (P63mc): electron affinity 4.5 eV (n-type).", "Measured on CdS (P63mc): electron affinity 4.5 eV.", "Measured on CdS (P63mc): electron affinity 4.8 eV (single crystal, photoemission).", "Measured on CdS (P63mc): ionisation energy 7.26 eV (photoemission).", "Measured on CdS (phase not stated): ionisation energy 7.26 eV (photothreshold).", "Measured on CdS (P63mc): ionisation energy 7.21 eV."], "ground_state": {"method": "r²SCAN+rVV10", "program": "dft", "energy_above_hull_meV_per_atom": 0, "magnetic_order": "none"}, "notes_on_the_results": {"notes": ["Relaxing moves Cd atoms by up to 1.2 Å, so the values are of a face that has rearranged, and may no longer end as it was cut.", "Another cut of this face gives 0.8 J/m², as the mean of its two sides."]}, "run_times": {"this_property": ["The learned potential PET-OMat, first guess at the structure, which DFT may not use (6 atoms): 7 s on 4 vCPUs (AMD EPYC).", "The learned potential PET-OMat, screening and relaxations of candidate slabs, 4 runs (at most 128 atoms): from 48 s (1 face) to 3.4 min (14 faces) on 16 vCPUs, summing to 6.2 min.", "r²SCAN+rVV10 relaxation in a fixed cell, 10 runs (cell with vacuum): from 21 s (48 atoms, 6 k-points, 4 steps) to 3.1 min (72 atoms, 9 k-points, 6 steps) on 16 vCPUs, summing to 9.6 min.", "r²SCAN+rVV10 single point, 24 runs: from 11 s (30 atoms, 10 k-points, cell with vacuum) to 3.5 min (42 atoms, 70 k-points, cell with vacuum) on 16 vCPUs, summing to 24 min.", "r²SCAN+rVV10 single point, 7 runs: from 4 s (6 atoms, 70 k-points) to 24 s (12 atoms, 42 k-points) on 4 vCPUs, summing to 88 s.", "r²SCAN+rVV10 single point with band energies, 5 runs (cell with vacuum): from 72 s (42 atoms, 10 k-points, bands at 21 k-points) to 3.0 min (48 atoms, 6 k-points, bands at 17 k-points) on 16 vCPUs, summing to 11 min.", "r²SCAN+rVV10 single point with band energies, 2 runs (6 atoms, bands at 1 k-point): 3 s (100 k-points) and 3 s (50 k-points) on 4 vCPUs (AMD EPYC).", "HSE06 single point, 6 runs: from 6 s (6 atoms, 100 k-points) to 4.0 min (48 atoms, 4 k-points, cell with vacuum) on 16 vCPUs, summing to 10 min.", "Together these used 16 vCPU-hours.", "These runs were for 6 cuts of its faces together."]}}